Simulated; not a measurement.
{"formula": "PrPoCl", "space_group": "P4/nmm", "property": "refractive index and optical absorption", "method": {"name": "r²SCAN+rVV10 by independent particles, moved to HSE06's gap, without excitons, local fields, phonons or spin–orbit coupling", "program": "our DFT code", "known_error": "We have no test with 4f electrons held in the core, and in our tests on 54 other crystals with direct gaps over 1.2 eV, it missed the refractive index measured below the gap by 3% on average."}, "notes": ["The remaining notes are on the crystal's structure and ground state.", "Nearly all the compounds of Po from which the hull is built are copies of like elements' compounds, so a missing competing phase is likelier than usual.", "Pr is calculated as trivalent, with its 4f electrons held in the core, so their moment and levels are left out. Its PAW file is pslibrary's, regenerated with an added f projector that was set by agreement with VASP.", "Without spin–orbit coupling, the gap in r²SCAN+rVV10 of a compound of Pb, Bi or Po can be far wider than the real one, as it is in PbTe and Bi₂Te₃."], "caution": "Some of these results are doubtful; see the notes after them.", "structure": {"origin_choice": 2, "cell": {"a": 4.537, "c": 8.402}, "sites": [["Pr", "2c", 0.25, 0.25, 0.2324], ["Po", "2c", 0.25, 0.25, 0.6342], ["Cl", "2a", 0.75, 0.25, 0]], "relaxed_in": "r²SCAN+rVV10", "starting_structure": "a guess, made by putting other elements into another crystal's structure, with its cell estimated from like compounds, by learned potentials and a fit to DFT's volumes"}, "values": {"refractive_index_at_long_wavelengths": 3.07, "electronic_permittivity": 9.4, "refractive_index_at_589_nm": 3.63, "refractive_index_at_589_nm_by_polarisation": {"across c": 3.82, "along c": 3.23}, "birefringence_at_long_wavelengths": 0.297, "birefringence_at_589_nm": 0.597, "abbe_number": null, "onset_of_direct_absorption_at_1_per_μm_eV": 1.04, "onset_above_band_gap_eV": 0.3, "onset_of_direct_absorption_at_10_per_μm_eV": 2.4, "direct_absorption_at_589_nm_per_μm": 4.4, "efficiency_of_an_ideal_solar_cell_0.5_μm_thick_by_direct_absorption_percent": 19.8}, "ground_state": {"method": "r²SCAN+rVV10", "program": "our DFT code", "energy_above_hull_meV_per_atom": 0, "magnetic_order_without_4f_moments": "none"}, "notes_on_the_results": {"notes": ["Every transition is moved up by 0.22 eV, which makes the least direct gap 0.75 eV, as in HSE06. That is also its band gap.", "The transition across r²SCAN+rVV10's least direct gap, at Γ, is forbidden or nearly so: its Kane energy 2|p|²/m is under 0.01 eV. The first transition at that point whose mean Kane energy is 1 eV or more lies 1.35 eV higher.", "Some polarisation reaches 1 per μm at 1.00 eV, and at 1.50 eV all of them do, a spread of 0.51 eV. By axis, it is first reached at 1.00 eV across c and 1.50 eV along c.", "Up to 8 eV, the mean ε₂, smoothed by 0.1 eV, has a peak of 15 at 4.3 eV.", "Light of 589 nm lies above the direct gap, so the index there is the real part of a complex one, which we haven't tested and which can change fast with the wavelength. The mean index rises by 0.6861 from 656 to 486 nm, for an Abbe number of 3.8, which doesn't count, since the crystal absorbs at or near those wavelengths.", "Sunlight (AM1.5G) offers 57.9 mA/cm² above the band gap of 0.75 eV, of which a film 500 nm thick on a mirror, with no reflection at its front, absorbs 46.5. With only the radiative loss of a perfect absorber with that gap, a film's efficiency would be 19.8%.", "With Po, spin–orbit coupling could lower the edge by anything from almost nothing to about 1.2 eV, and no value from this spectrum is corrected for that. If p, d or f levels of Po form a band edge, spin–orbit coupling mixes them, which can brighten a weak or forbidden transition, though not one that parity forbids, and can shrink the spread between polarisations. The 4f electrons of Pr are held in the core, so every transition from or to them is missing, and the real crystal can absorb light below these onsets.", "Where absorption is strong near so narrow a direct gap, a small error in that gap changes the index greatly, even at long wavelengths. So the index, the permittivity and any birefringence may be far off.", "Spin–orbit coupling, which is left out, may take much of so narrow a gap or invert it, which would make this spectrum's edge false.", "The onsets share the error of HSE06's gap. We have no test on a narrow gap among heavy atoms with 4f electrons in the core, and in our tests on 56 compounds of Tl, Pb or Bi, HSE06 without spin–orbit coupling missed the measured gap by 0.5 eV on average, and was usually too wide.", "The remaining notes are on the crystal's structure and ground state.", "A further run in VASP shows that spin–orbit coupling may open, close or invert a gap in the ground state."]}, "run_times": {"this_property": ["Our DFT code, HSE06 single point with band energies (6 atoms, 108 k-points, bands at 2 k-points): 82 s on 16 vCPUs (Intel Xeon).", "Our DFT code, r²SCAN+rVV10 single point with independent-particle optics, 2 runs (6 atoms, 192 k-points): 32 s (1 k-point for the optics, 21 empty bands) and 4.2 min (42 empty bands, k·p interpolation between the k-points) on 4 vCPUs (Intel Xeon).", "Together these used 41 vCPU-minutes."]}}